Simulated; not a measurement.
{"film": "amorphous In–Ga oxide (In:Ga = 1:2)", "defect": "an oxygen vacancy", "method": "Plane-wave PAW DFT in VASP 6.6.1, with the potentials In_d, Ga_d_GW, Zn, O and H, at 450 eV, in a periodic amorphous cell of about 72 metal atoms, made self-consistent at the one k-point (¼, ¼, ¼). Each run begins with a rough one in PBEsol, which in a charged cell gives a BRMIX warning, as it starts from neutral atoms. Every run is a single point at a structure that r²SCAN relaxed in our DFT code, in a cell that a learned potential had quenched. A defect's structure is a minimum from a search about one site. It needn't be the lowest there, nor its charge the stable one. The cell has one defect for about 100 O, and a uniform background cancels any charge. Its O are matched to the perfect film's by the least movement, which also names any vacant site, and a distance from the defect is from the nearest of that site and its H. r²SCAN and LAK are meta-GGAs, and HSE06 is a screened hybrid. A quadrupole coupling, as NMR sees it, is C_Q = eQV_zz/h, where V_zz is the largest principal value in size of the electric field gradient at the nucleus, with the atoms at rest and no spin. η is that tensor's asymmetry, from 0 to 1, and near 1 the sign of C_Q means little. Q is 2.85783 for ²H, −25.58 for ¹⁷O, 772 for ¹¹⁵In, 107 for ⁷¹Ga and 122 for ⁶⁷Zn, in mb (Pyykkö, Mol. Phys. 116, 1328, 2018), the last good to 8%. The cores are frozen, so their polarisation is left out. The atoms described are any H, any hydroxyl's O, the nearest metal to any H on metal and, where electrons are trapped, the nearby metal or pair of metals whose spheres gain most s electrons in r²SCAN. Beside an H, those must also match the metals that hold the electrons in our DFT code. If that leaves no O or no metal, the most changed one is added, which is that within 4 Å whose 1s level the defect moves most, up or down. In, Ga and Zn count as bonded to O within 2.65, 2.35 and 2.5 Å, and to H within 2.45, 2.2 and 2.25, and H to O within 1.3.", "film's_making": "The film is modelled by 8 cubic, periodic and stoichiometric cells of 180 atoms, with no surface and no hydrogen of their own. A learned potential cooled each from a melt, at 10 K/ps from 1,900 to 700 K, at no pressure. r²SCAN relaxed the cells to zero pressure, though a cube keeps a shear stress of about 1 GPa, and aged them: it put a vacancy (neutral, and +2) or a proton at each O, or a hydride beside each metal atom, relaxed, undid that and relaxed again, and kept any form that was over 0.04 eV lower with no O–O or metal–metal bond. A wider search can still find lower ones. A sputtered or ALD film isn't made so, and its structure may differ.", "known_errors": "Against PySCF's r²SCAN with all electrons in 11 small molecules, the gradients at In, Ga and Zn were on average 10 to 12% too small with the usual potentials, and 2 to 4% with semicore ones, which free the next s and p shells. With either they were about 4% too small at O, and 3% too large at H. In four cells of amorphous InGaZnO₄, semicore potentials raised In's by 10%, Ga's by 9% and Zn's by 4%. No value here is corrected for that. In five defects' cells with the usual potentials, a cutoff of 600 eV or four k-points moved an element's in r²SCAN by under 1% on average. No larger cell was tried, and no second code has repeated a film.", "lab_check": "Against seven measured couplings of Zn, Ga and O in crystalline oxides and hydroxides, r²SCAN's median miss was 20%, which misses our bar of 15%, LAK's 20% and HSE06's 18%. r²SCAN's were 20 to 26% too small at three Ga, 43% at the one Zn, and up to 17% too large at three O. With semicore potentials, which we tried afterwards, its median miss was 18%. We found none at In or H, or in a film.", "series": "Quadrupole couplings: oxygen vacancies in amorphous In–Ga oxide (In:Ga = 1:2)", "cell": {"name": "cell 6, site 169", "atoms_with_no_defect": "In24 Ga48 O108", "side_Å": 13.07, "film's_density_g/cm³": 5.82}, "charge": "0", "metals_about_the_vacant_site_in_the_perfect_film": "Ga3", "atoms_within_4_Å_of_the_defect_or_described_below,_by_their_numbers_in_this_cell,_xyz_in_Å": "the vacant site: 0.00 0.00 0.00; Ga 70: 1.47 -0.46 -0.42; Ga 53: 0.13 1.12 -1.66; O 131: 1.14 -1.18 1.33; Ga 37: -0.15 -0.13 2.11; O 83: -1.82 0.47 1.79; O 115: -0.42 2.54 -0.51; O 145: 0.97 -2.23 -1.31; O 152: 2.16 1.71 0.43; O 159: -1.44 -2.33 0.54; O 101: -1.38 -1.36 -2.35; In 0: 0.50 -3.21 0.62; O 112: 0.95 1.12 2.99; Ga 67: -2.27 -2.31 -1.11; O 142: 3.31 -0.77 -0.74; O 128: -1.11 1.44 -2.96; O 157: 1.75 1.83 -2.50; Ga 29: 1.02 3.43 0.25; Ga 40: 0.23 -2.27 -3.10; O 132: -0.61 -1.06 3.67; Ga 35: 2.40 2.04 2.26; Ga 58: -3.37 1.44 1.46", "about_this_form": ["The film doesn't go back once this defect is undone, so its changes include a lasting rearrangement."], "nuclei": [{"nucleus": "¹⁷O of atom 83", "is": "the most changed O within 4 Å", "neighbours_(and_how_many_O_each_metal_has)": "Ga at 1.80 Å (4 O), Ga at 1.86 Å (5 O), In at 2.33 Å (6 O)", "from_the_defect_Å": 2.6, "in_the_perfect_film": "Ga at 1.83 Å (5 O), Ga at 1.86 Å (5 O), In at 2.17 Å (6 O)", "moved_from_there_Å": 0.17, "in_the_perfect_film_in_r²SCAN": {"C_Q_MHz": -5.72, "η": 0.67}, "C_Q_MHz": {"r²SCAN": -6.92, "LAK": -6.53, "HSE06": -7.09}, "η": {"r²SCAN": 0.59, "LAK": 0.59, "HSE06": 0.6}}, {"nucleus": "⁷¹Ga of atom 70", "is": "a metal with a share of the trapped electrons", "neighbours": "O at 1.89, 1.92 and 2.04 Å; nearest metal Ga at 2.41 Å", "from_the_defect_Å": 1.59, "in_the_perfect_film": "O at 1.87, 1.89, 2.00, 2.02, 2.08 and 2.25 Å; nearest metal Ga at 2.76 Å", "moved_from_there_Å": 0.46, "s_electrons_gained_in_r²SCAN": 0.15, "in_the_perfect_film_in_r²SCAN": {"C_Q_MHz": -27.7, "η": 0.39}, "C_Q_MHz": {"r²SCAN": -28.5, "LAK": -30.3, "HSE06": -29.8}, "η": {"r²SCAN": 0.61, "LAK": 0.59, "HSE06": 0.61}}, {"nucleus": "⁷¹Ga of atom 53", "is": "a metal with a share of the trapped electrons", "neighbours": "O at 1.83, 1.90 and 1.96 Å; nearest metal Ga at 2.41 Å", "from_the_defect_Å": 2.01, "in_the_perfect_film": "O at 1.79, 1.84, 1.87 and 1.90 Å; nearest metal Ga at 2.76 Å", "moved_from_there_Å": 0.37, "s_electrons_gained_in_r²SCAN": 0.1, "in_the_perfect_film_in_r²SCAN": {"C_Q_MHz": -27.9, "η": 0.92}, "C_Q_MHz": {"r²SCAN": -30.2, "LAK": -31.8, "HSE06": -31.7}, "η": {"r²SCAN": 0.29, "LAK": 0.28, "HSE06": 0.29}}], "other_atoms_within_4_Å": {"columns": "the atom (and its neighbours), its distance from the defect in Å, C_Q in MHz in the perfect film in r²SCAN, the same here in r²SCAN, LAK and HSE06, and η here in r²SCAN", "rows": ["O 131 (InGa2, was InGa3) 2.11 -2.40 2.57 2.47 2.63 0.55", "Ga 37 (4 O, was 5 O) 2.11 22.1 -23.3 -23.5 -24.4 0.39", "O 115 (InGa2) 2.62 4.08 3.54 3.23 3.68 0.11", "O 145 (In2Ga2) 2.76 3.07 2.00 2.01 2.05 0.80", "O 152 (InGa2) 2.79 3.23 -2.30 -2.20 -2.46 0.21", "O 159 (InGa2) 2.80 5.40 4.68 4.43 4.83 0.89", "O 101 (InGa2) 3.05 5.47 5.38 5.05 5.59 0.28", "In 0 (5 O) 3.31 -282 333 328 350 0.62", "O 112 (Ga3) 3.33 6.30 6.25 5.90 6.44 0.38", "Ga 67 (4 O) 3.43 19.9 19.7 19.8 20.5 0.51", "O 142 (InGa2) 3.48 5.13 -4.51 -4.33 4.64 0.99", "O 128 (InGa2) 3.48 4.58 4.23 3.90 4.43 0.86", "O 157 (In3Ga, was In2Ga2) 3.55 -3.45 2.57 2.39 2.66 0.58", "Ga 29 (5 O, was 4 O) 3.58 24.4 -15.4 -15.5 -16.1 0.78", "Ga 40 (5 O) 3.84 -7.1 -9.0 -9.1 -9.3 0.37", "O 132 (In2Ga) 3.87 -3.71 4.01 3.80 4.18 0.93", "Ga 35 (4 O) 3.88 -18.1 -17.7 -17.8 -18.6 0.46", "Ga 58 (5 O) 3.94 -26.0 -23.7 -23.9 -24.7 0.56"]}, "run_times": ["r²SCAN ground state, with core levels and field gradients, in VASP, 2 runs (179 to 180 atoms): 582 to 742 s each on 16 vCPUs (AMD EPYC, Intel Xeon).", "LAK ground state, with core levels and field gradients, in VASP (179 atoms): 701 s on 16 vCPUs (AMD EPYC).", "HSE06 ground state, with core levels and field gradients, in VASP (179 atoms): 3,276 s on 16 vCPUs (AMD EPYC)."]}